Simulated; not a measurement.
{"formula": "ZrTe3O8", "space_group": "Ia-3", "property": "relaxed structure and ground state", "method": {"name": "r²SCAN", "program": "dft", "spin_orbit_shift_from": {"band gap": "r²SCAN+SOC", "formation energy": "r²SCAN+SOC"}, "in_general": "The crystal is relaxed with density functional theory in a plane-wave PAW code, using r²SCAN, a meta-GGA functional, with spin. DFT starts from a learned potential's guess (PET-MAD or PET-OMat) where that lies near the starting structure, and from the starting structure too where the guess goes far. A few collinear magnetic orders are tried wherever a moment survives, and the relaxation keeps the starting symmetry unless such an order lowers it. All this is at 0 K, for perfectly ordered crystals, without zero-point energy, spin–orbit coupling, a Hubbard U or long-range dispersion forces."}, "caution": "Some of these results are doubtful; see the notes after them.", "values": {"volume_Å3_per_atom": 15.4, "density_g_per_cm3": 5.41, "formation_energy_eV_per_atom": -1.75, "cohesive_energy_eV_per_atom": 4.69, "band_gap_eV": 4.27, "least_direct_gap_eV": 4.27, "formation_energy_with_spin_orbit_eV_per_atom": -1.735, "band_gap_with_spin_orbit_eV": 4.11, "magnetic_order": "none"}, "structure": {"cell": {"a": 11.391}, "sites": [["Zr", "8a", 0, 0, 0], ["Te", "24d", 0.203, 0, 0.25], ["O", "16c", 0.1667, 0.1667, 0.1667], ["O", "48e", 0.0637, 0.1394, 0.5996]], "relaxed_in": "r²SCAN", "starting_structure": "a measured one from the Crystallography Open Database", "before_relaxation": {"space_group": "Ia-3", "cell": {"a": 11.308}, "sites": [["Zr", "8a", 0, 0, 0], ["Te", "24d", 0.2064, 0, 0.25], ["O", "16c", 0.1707, 0.1707, 0.1707], ["O", "48e", 0.0621, 0.138, 0.6035]]}}, "measured": ["Measured at an unlisted temperature: a = 11.308 Å (Zeitschrift für Kristallographie - New Crystal Structures 218, 293, 2003; COD 8100418). The relaxed volume is 2.2% larger. In the measured cell, the relaxed fractional coordinates put every atom within 0.08 Å of its measured place."], "notes_on_the_results": {"notes": ["Relaxed ZrTe₃O₈: space group Ia-3, 48 atoms in the primitive cell, 15.40 Å³ per atom, 5.41 g/cm³", "Neighbours: Zr has 6 O at 2.08 Å [ZrO₆ octahedron]. Te has 4 O (2 at 1.87 and 2 at 2.16 Å, the nearest two 102° apart). O1 has 3 Te at 2.16 Å. O2 has 1 Te at 1.87 Å and 1 Zr at 2.08 Å (Te–O–Zr 136°).", "Formation energy: −1.750 eV per atom, from ω-Zr (space group P6/mmm, lower in r²SCAN than its usual form), trigonal Te (space group P3_121) and O₂ molecules.", "Magnetism: no moments survive from a start with parallel spins.", "Band gap (r²SCAN): 4.27 eV, direct, at Γ.", "Band gap in r²SCAN, with spin–orbit coupling: 4.11 eV, against 4.27 eV without it. The edges weren't searched for, so the gap with it may be narrower. With it the gap is direct, or nearly so.", "In r²SCAN the coupling raises the formation energy by 0.015 eV per atom, to −1.735."], "on_the_method": {"caveats": ["The edges weren't searched for, so the gap with spin–orbit coupling may be narrower. With it the gap is direct, or nearly so."]}}, "run_times": {"this_calculation": ["The learned potential PET-MAD, first guess at the structure, which DFT may not use (48 atoms): 19 s on 4 vCPUs (AMD EPYC).", "r²SCAN single point, 2 runs (48 atoms): 10 s (4×4×4 k-mesh) and 21 s (3×3×3 k-mesh, spin-polarised) on 16 vCPUs (Intel Xeon).", "r²SCAN single point (48 atoms, 2×2×2 k-mesh): 15 s on 4 vCPUs (AMD EPYC).", "r²SCAN relaxation (48 atoms, 3×3×3 k-mesh, 7 steps): 9 s on 16 vCPUs (AMD EPYC).", "r²SCAN single point with band energies, 2 runs (48 atoms, 3×3×3 k-mesh): 5 s (bands at 2 k-points) and 13 s (bands at 25 k-points) on 16 vCPUs (AMD EPYC).", "r²SCAN+SOC single point with band energies (48 atoms, 2×2×2 k-mesh, bands at 9 k-points): 22 s on 16 vCPUs (AMD EPYC).", "Together these used 24 vCPU-minutes."]}}